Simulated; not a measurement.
{"formula": "LaMn2Rh3", "space_group": "P6/mmm", "property": "magnetic ground state among collinear orders", "method": {"name": "r²SCAN", "program": "dft", "known_error": "On metals of V to Ni other than oxides and halides in our tests, it told rightly whether a magnet has a net moment or is an antiferromagnet in 82 of 96, made strong magnets' net moments 14% too large on average, and gave moments to 13 of 22 that have no magnetic order. Its competing phases and elements may have used any of our builds. Put on one zero, their energies agreed within 0.13 meV per atom in nine of ten, but about one magnetic run in fifty ended in another state."}, "notes": ["The moments are spins alone, and a site's is that within a sphere whose radius is about 0.4 of its atom's shortest bond.", "Plain r²SCAN's moments in the antiferromagnetic metals that we tested were about right where the measured ones are large, but 1 to 2 μB too high where those are about 2 μB or less. Plain r²SCAN also gives moments, small or large, to many metals that have no magnetic order.", "r²SCAN's large moments on Mn made several metals' volumes over 5% too large in our tests."], "caution": "Some of these results are doubtful; see the notes after them.", "structure": {"cell": {"a": 5.504, "c": 4.021}, "sites": [["La", "1a", 0, 0, 0], ["Mn", "2c", "1/3", "2/3", 0], ["Rh", "3g", 0.5, 0, 0.5]], "relaxed_in": "r²SCAN", "starting_structure": "a calculated one from the Alexandria database"}, "values": {"magnetic_order": "antiferromagnetic", "kind_of_order_is_decided_in_this_method": true, "net_moment_μB_per_formula_unit": 0.0, "site_moments_μB": {"Mn": [3.72, -3.72]}, "list_of_orders": [{"order": "the ground state's order (spins opposed in 1/3 of the Mn–Mn pairs at 3.18 Å and all at 3.99 Å)", "energy_meV_per_magnetic_atom": -15.7}, {"order": "parallel spins", "energy_meV_per_magnetic_atom": 0}, {"order": "spins opposed in 2/3 of the Mn–Mn pairs at 3.18 Å and all at 3.99 Å", "energy_meV_per_magnetic_atom": 12.1}, {"order": "spins opposed in 1/3 of the Mn–Mn pairs at 3.18 Å and none at 3.99 Å", "energy_meV_per_magnetic_atom": 14.3}, {"order": "spins opposed in all of the Mn–Mn pairs at 3.18 Å and all at 3.99 Å", "energy_meV_per_magnetic_atom": 66}]}, "ground_state": {"method": "r²SCAN", "program": "dft", "energy_above_hull_meV_per_atom": 78}, "notes_on_the_results": {"notes": ["By their coarse meshes of k-points, the list's energies can be several meV off.", "Spins are opposed in 1/3 of the Mn–Mn pairs at 3.18 Å and in all at 4.02 Å. The spins form (101) layers 1.0 to 2.0 Å apart, two up and two down.", "This is the lowest state found from eight collinear starts. The list's distances and energies, per Mn, are from rougher runs with fewer k-points, on the structure relaxed from parallel spins. With the two compared states relaxed and with the full k-points, this state lies 12.8 meV per Mn below parallel spins. The list leaves out further states, from +16.4 up.", "In its magnetic order, a distortion shifts atoms by up to 0.02 Å, which is averaged out in the structure that is given."]}}